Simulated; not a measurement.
{"formula": "PbMoO4", "space_group": "I4_1/a", "property": "the elastic constants, and the bulk, shear and Young's moduli", "method": {"name": "small strains, starting from the crystal as relaxed in revPBE+D3", "program": "our DFT code", "run_in": "revPBE+D3", "as_run": ["Our DFT code strained the relaxed crystal, in revPBE+D3."], "in_general": "The cell is strained slightly along each independent direction, its atoms are relaxed, and the elastic constants are read from the stresses, in the ground state's own method and magnetic order. The moduli are Hill's means for a dense polycrystal at 0 K. They say how a perfect crystal gives at first, and nothing of when it yields or breaks. Our DFT code, VASP or ABINIT gives the forces and stresses, and our own scripts fit the constants to them. Outside our DFT code they also relax the atoms, and they correct VASP's stress for its cutoff."}, "notes": ["Our DFT code strained the relaxed crystal, in revPBE+D3."], "caution": "Some of these results are doubtful; see the notes after them.", "values": {"bulk_modulus_in_GPa": 47, "shear_modulus_in_GPa": 14, "Young's_modulus_in_GPa": 39}, "structure": {"origin_choice": 2, "cell": {"a": 5.471, "c": 12.229}, "sites": [["Pb", "4a", 0, 0.25, 0.125], ["Mo", "4b", 0, 0.25, 0.625], ["O", "16f", 0.1365, 0.0149, 0.7056]], "relaxed_in": "revPBE+D3", "starting_structure": "a measured one from the Crystallography Open Database"}, "notes_on_the_results": {"notes": ["Elastic constants in GPa (atoms relaxed under strains of about 1%, x along a and y in the plane of a and b): C₁₁ = 81.0, C₁₂ = 48.0, C₁₃ = 27.7, C₃₃ = 64.9, C₄₄ = 25.5, C₆₆ = 24.9, C₁₆ = −18.9.", "A polycrystal, by Hill's mean: bulk modulus 47.2 GPa, shear modulus 14.4 GPa, Young's modulus 39.3 GPa, Poisson's ratio 0.36. The crystal is so anisotropic that the mean is only a rough guide, since Reuss's and Voigt's bounds put the shear modulus between 5.5 and 23.4 GPa."], "on_the_method": {"caveats": ["D3's coefficients change steeply with this crystal's size, which may have given it a false cell, energy, modulus or magnetic order."]}}, "run_times": {"this_calculation": ["Our DFT code, revPBE+D3 relaxation in a fixed cell for the elastic constants, 4 runs (12 atoms, 128 k-points): from 15 s to 40 s (both of those: 7 steps) on 16 vCPUs (Intel Xeon), summing to 1.9 min.", "Our DFT code, revPBE+D3 relaxation in a fixed cell for the elastic constants (12 atoms, 128 k-points, 1 step): 4 s on 4 vCPUs (Intel Xeon).", "Together these used 31 vCPU-minutes."]}}